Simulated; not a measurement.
{"formula": "Ti2Pd4Au3", "space_group": "C2/m", "property": "relaxed structure and formation energy", "method": {"name": "r²SCAN", "program": "our DFT code", "known_error": "On alloys and other crystals with few anions or none in our tests, it missed measured formation enthalpies by 0.05 eV per atom and volumes by 1.5% on average. Its competing phases and elements may have used any of our builds. Put on one zero, their energies agreed within 0.13 meV per atom in nine of ten, but about one magnetic run in fifty ended in another state."}, "notes": ["A learned potential took the relaxation's first steps, and DFT finished it. No distortion of lower symmetry was looked for, except any that an order of spins or orbitals brings, so the crystal may be unstable against one.", "The values with spin–orbit coupling rest on a further run, with no atom moved. All the others leave it out. In our tests on six compounds, our DFT code and VASP differed by 0.01 eV per atom on average in the coupling's effect on the formation energy.", "The hull is built from a list of measured and predicted phases of these elements, in the same method. Most of those were relaxed by a learned potential and then loosely by DFT, which in a few left the potential's cell as it was.", "In our tests the cohesive energies of 22 transition metals missed by 0.4 eV per atom on average, and a compound carries its elements' errors in proportion.", "The states at the Fermi level are averaged over about 0.1 eV.", "A label such as Pd1 counts that element's sites, in the structure's order.", "The formation energy is relative to ω-Ti (lower in r²SCAN than its usual form), fcc Pd (ferromagnetic in r²SCAN, unlike the real metal; the moments lower that metal by about 10 meV per Pd atom) and fcc Au.", "Our list of phases has no other structure of this formula, so none was compared."], "values": {"formation_energy_eV_per_atom": -0.521, "energy_above_hull_meV_per_atom": 0, "cohesive_energy_eV_per_atom": 4.52, "band_gap_eV": 0.0, "states_at_fermi_level_per_eV_per_atom": 0.53, "unenhanced_sommerfeld_coefficient_mJ_per_K2_per_mol_of_atoms": 1.25, "density_g_per_cm3": 13.1, "volume_Å3_per_atom": 15.66, "magnetic_order": "none", "formation_energy_with_spin_orbit_eV_per_atom": -0.536, "band_gap_with_spin_orbit_eV": 0.0, "states_at_fermi_level_with_spin_orbit_per_eV_per_atom": 0.53, "dimensions_of_bonding": 3, "is_polar": false, "nearest_neighbours_Å": {"Pd–Au": 2.74, "Ti–Pd": 2.76, "Ti–Au": 2.78}, "neighbours": {"Ti": "7 Pd at 2.76 to 2.86 Å and 5 Au (2 at 2.78, 2 at 2.82 and 1 at 2.87 Å) [cuboctahedron]", "Pd1": "6 Au at 2.74 to 2.87 Å, 3 Ti (2 at 2.76 and 1 at 2.81 Å) and 3 Pd (2 at 2.80 and 1 at 3.00 Å) [cuboctahedron]", "Pd2": "4 Ti (2 at 2.77, 1 at 2.80 and 1 at 2.86 Å), 4 Pd (2 at 2.78 and 2 at 2.80 Å) and 4 Au (2 at 2.78, 1 at 2.81 and 1 at 2.82 Å) [cuboctahedron]", "Au1": "8 Pd (2 at 2.74, 4 at 2.78 and 2 at 2.81 Å) and 4 Ti at 2.82 Å [cuboctahedron]", "Au2": "3 Ti (2 at 2.78 and 1 at 2.87 Å), 6 Pd at 2.80 to 2.87 Å and 3 Au (2 at 2.82 and 1 at 2.84 Å) [cuboctahedron]"}, "shortest_distances_of_other_pairs_Å": {"Ti–Ti": 3.93}, "lowest_mixture_of_other_formulas": [{"formula": "TiPd2Au2", "space_group": "C2/m", "share_of_atoms": 0.741, "formation_energy_eV_per_atom": -0.472, "structure_is_by_analogy": true}, {"formula": "TiPd3", "space_group": "P6_3/mmc", "share_of_atoms": 0.148, "formation_energy_eV_per_atom": -0.658, "structure_is_from": "the Materials Project"}, {"formula": "TiPdAu", "space_group": "I4mm", "share_of_atoms": 0.111, "formation_energy_eV_per_atom": -0.63, "structure_is_from": "Alexandria"}], "energy_above_that_mixture_meV_per_atom": -4}, "structure": {"cell": {"a": 8.873, "b": 3.928, "c": 8.485, "beta": 107.59}, "sites": [["Ti", "4i", 0.3302, 0, 0.7781], ["Pd", "4i", 0.0021, 0, 0.3238], ["Pd", "4i", 0.3318, 0, 0.1081], ["Au", "2a", 0, 0, 0], ["Au", "4i", 0.3324, 0, 0.4401]], "relaxed_in": "r²SCAN", "before_relaxation": {"source": "a calculated one from the Alexandria database", "space_group": "C2/m", "cell": {"a": 8.946, "b": 3.967, "c": 8.551, "beta": 107.59}, "sites": [["Ti", "4i", 0.3308, 0, 0.7784], ["Pd", "4i", 0.0016, 0, 0.3241], ["Pd", "4i", 0.3318, 0, 0.108], ["Au", "2a", 0, 0, 0], ["Au", "4i", 0.3321, 0, 0.4401]]}}, "notes_on_the_results": {"notes": ["The relaxed crystal is itself among the listed phases, one from Alexandria.", "No lower state came from starting with parallel or opposed spins."]}, "run_times": {"relaxation_and_ground_state": ["The learned potential PET-MAD, first guess at the structure, which DFT may not use (9 atoms): 16 s on 4 vCPUs (AMD EPYC).", "Our DFT code, r²SCAN single point, 3 runs (9 atoms): from 14 s (240 k-points, light settings) to 15 s (72 k-points, spin-polarised) on 4 vCPUs (AMD EPYC), summing to 43 s.", "Our DFT code, r²SCAN single point, 9 runs: from 9 s (9 atoms, 240 k-points, spin-polarised, light settings) to 27 s (18 atoms, 120 k-points, spin-polarised, light settings) on 16 vCPUs (AMD EPYC), summing to 2.4 min.", "Our DFT code, r²SCAN relaxation (9 atoms, 288 k-points, 4 steps): 12 s on 16 vCPUs (AMD EPYC).", "Our DFT code, r²SCAN single point with band energies (9 atoms, 320 k-points, bands at 432 k-points): 22 s on 16 vCPUs (AMD EPYC).", "Our DFT code, r²SCAN single point with density of states (9 atoms, 144 k-points, 1,152-point k-mesh for the density of states): 18 s on 16 vCPUs (AMD EPYC).", "Our DFT code, r²SCAN+SOC single point with density of states (9 atoms, 144 k-points, 1,152-point k-mesh for the density of states): 44 s on 16 vCPUs (AMD EPYC).", "Together these used 67 vCPU-minutes."]}}